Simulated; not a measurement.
{"formula": "La3AgGeS7", "space_group": "P6_3", "property": "Seebeck coefficient against doping and temperature", "of": {"carriers": "holes"}, "method": {"name": "Boltzmann equation at a constant relaxation time, on r²SCAN's bands with spin–orbit coupling", "program": "The DFT code and BoltzTraP2 26.3.1", "known_error": "In our only tests with gaps over 1 eV in r²SCAN, on three oxides and TiCoSb, whose gaps reach 2.2 eV, it fell short of all 14 measured coefficients, typically by a third. Our checks add no k-points between the lines that a note describes, so a value can occasionally be off by several times what they show, above all where many bands cross near an edge, as in a supercell."}, "notes": ["Each mass is that of one parabolic band with as many holes and the same conductivity or Seebeck coefficient.", "The values without an axis are for grains of all orientations side by side.", "While one sign of carrier conducts, the coefficient depends on how the relaxation time changes with energy, and not on its length. The second set of values has scattering in proportion to the density of states, which in doped crystals missed measurements by more, nearly always falling short, and sometimes had the wrong sign.", "The highest power factor is sought among the dopings of 10¹⁷ to 10²¹ per cm³ that give the coefficient the carriers' own sign, and leave the Fermi level within 0.5 eV of the gap.", "Doping only moves the Fermi level in the static crystal's bands, which is crude at 10²¹ per cm³. Phonon drag and polarons are left out, and whether the crystal can be so doped or so heated isn't calculated.", "The remaining notes are on the crystal's structure and ground state.", "r²SCAN puts Cu's and Ag's filled d levels too high, so such a compound's gap is typically 0.6 to 1.1 eV too narrow, and can close."], "structure": {"cell": {"a": 10.502, "c": 5.877}, "sites": [["Ag", "2a", 0, 0, 0], ["La", "6c", 0.1238, 0.359, 0.0424], ["Ge", "2b", "1/3", "2/3", 0.6284], ["S", "2b", "1/3", "2/3", 0.2566], ["S", "6c", 0.0908, 0.2646, 0.5275], ["S", "6c", 0.1114, 0.5892, 0.7787]], "relaxed_in": "r²SCAN", "starting_structure": "a calculated one from the Materials Project"}, "values": {"net_doping_per_cm3": [1e+18, 1e+19, 1e+20, 1e+21], "seebeck_coefficient_microvolt_per_K": {"300 K": [589, 392, 210, 66], "600 K": [688, 490, 294, 113], "900 K": [736, 538, 340, 150]}, "seebeck_coefficient_with_scattering_by_density_of_states_microvolt_per_K": {"300 K": [491, 295, 120, 20], "600 K": [610, 412, 220, 58], "900 K": [673, 474, 278, 97]}, "seebeck_coefficient_by_axis_microvolt_per_K": {"a": {"300 K": [586, 389, 206, 56], "600 K": [678, 479, 283, 98], "900 K": [720, 522, 324, 130]}, "c": {"300 K": [611, 416, 241, 107], "600 K": [739, 541, 346, 164], "900 K": [793, 594, 397, 206]}}, "conductivity_over_relaxation_time_1e18_per_ohm_m_s": {"300 K": [0.017, 0.16, 1.5, 9.9], "600 K": [0.011, 0.11, 1.0, 7.6], "900 K": [0.0074, 0.074, 0.72, 5.8]}, "conductivity_over_relaxation_time_by_axis_1e18_per_ohm_m_s": {"a": {"300 K": [0.022, 0.22, 2.0, 12], "600 K": [0.013, 0.13, 1.3, 8.8], "900 K": [0.0086, 0.086, 0.84, 6.4]}, "c": {"300 K": [0.0062, 0.062, 0.58, 5.6], "600 K": [0.0054, 0.054, 0.54, 5.2], "900 K": [0.0049, 0.049, 0.49, 4.6]}}, "fermi_level_below_the_valence_band_top_eV": {"300 K": [-0.11, -0.05, 0.02, 0.12], "600 K": [-0.29, -0.17, -0.05, 0.1], "900 K": [-0.5, -0.33, -0.14, 0.06]}, "conductivity_mass_in_electron_masses": {"300 K": [1.7, 1.7, 1.9, 2.8], "600 K": [2.7, 2.7, 2.8, 3.7], "900 K": [3.8, 3.8, 3.9, 4.8]}, "seebeck_mass_in_electron_masses": {"300 K": [2.1, 2.1, 2.3, 2.2], "600 K": [2.3, 2.3, 2.3, 2.1], "900 K": [2.2, 2.2, 2.2, 2.0]}, "highest_power_factor_over_relaxation_time_1e10_W_per_m_K2_s": {"300 K": 7.5, "600 K": 12, "900 K": 14}, "doping_at_that_power_factor_per_cm3": {"300 K": 3e+20, "600 K": 4e+20, "900 K": 6e+20}, "seebeck_coefficient_at_that_power_factor_microvolt_per_K": {"300 K": 149, "600 K": 183, "900 K": 190}, "gap_of_these_bands_eV": 2.27}, "ground_state": {"method": "r²SCAN", "program": "dft", "energy_above_hull_meV_per_atom": 0, "magnetic_order": "none"}, "notes_on_the_results": {"notes": ["The bands have a gap of 2.27 eV, against a gap of 2.29 eV without spin–orbit coupling. r²SCAN puts empty f bands too low and filled ones too high, so these results would be unreliable if the narrow f bands of La lay near a band edge, which this calculation doesn't tell.", "Within 0.3 eV of their top, the valence bands have maxima at a point near k = (0, 0, 0.17) (2 valleys, in one spin–orbit branch), at a point near k = (0, 0, 0.2) (2 valleys, in one spin–orbit branch, 0.03 eV lower), at Γ (one valley, 0.07 eV lower), at A (one valley, in one spin–orbit branch, 0.13 eV lower) and further off at other points. Here k is in the reciprocal axes of the conventional cell. Valleys with a barrier of under 15 meV between them count as one. Where the coupling parts the spins, a valley that is named for a point may lie beside it. Where two bands cross, the interpolation can make the crossing look like a valley.", "The sums count the calculated bands' states within 1.2 eV of the band edges, with BoltzTraP2's limit on the Fermi function's argument (fd._FD_XMAX) set to 60. For the second set, our script finds the mean squared velocity at each energy in bins of 0.005 meV, on up to eight randomly shifted k-meshes.", "BoltzTraP2 interpolated the bands from 198 k-points that symmetry leaves distinct, and misses further points near the edges by about 2 meV. The crystal's lattice planes lie up to 9.1 Å apart, so each k-point near a band edge was put on a line of 16 across the zone, at right angles to those planes. As a check, the sums were repeated with lines of half as many, with other random shifts. That changes the given tables of Seebeck coefficients and conductivities by 3% or less, with a coefficient's size taken as at least 86 μV/K and at most 500."]}, "run_times": {"this_property": ["r²SCAN+SOC single point with band energies, 3 runs (24 atoms, 36 k-points): from 54 s (bands at 6 k-points) to 4.4 min (bands at 68 k-points) on 16 vCPUs (Intel Xeon), summing to 7.0 min.", "r²SCAN+SOC single point with band energies (24 atoms, 36 k-points, bands at 146 k-points): 10 min on 16 vCPUs (Intel Xeon).", "BoltzTraP2, band interpolation and Boltzmann transport, 2 runs (24 atoms, 70 bands): 43 s (198 irreducible k-points) and 47 s (102 irreducible k-points) on 4 vCPUs (AMD EPYC).", "BoltzTraP2, band interpolation and search for valleys (24 atoms, 70 bands, 58 irreducible k-points): 4 s on 4 vCPUs (AMD EPYC).", "Together these used 4.7 vCPU-hours."]}}